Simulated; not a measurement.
{"formula": "Ga3AlAs4", "space_group": "P-43m", "property": "point defect", "of": {"defect": "Mg on Al's site"}, "method": {"name": "r²SCAN supercell at one k-point, searched from several starting structures in PBEsol, corrected for its size, and set against HSE06's band edges, with the energies of the states that are stable or nearly so from a larger supercell of 96 atoms", "program": "VASP 6.6.1, with our DFT code for the band edges and the permittivity, and pydefect 0.10.1 for the correction", "known_error": "Twenty-four acceptors' levels were 0.26 eV from measured ones on average, and mostly too deep; formation energies were 0.5 eV off for Schottky and Frenkel pairs, nearly all in halides, and a like calculation of neutral oxygen vacancies was 0.8 eV off; those tests had no larger supercell, with which 21 acceptors' error fell from 0.22 to 0.16 eV."}, "notes": ["Charges from +1 to −1 were calculated, in a supercell of 48 atoms whose images lie 9.8 Å apart. There, at one mean-value k-point, away from Γ, VASP relaxed six defect structures with PBEsol, and then, with r²SCAN, the best at each charge that the defect held. A relaxation stops, often at its first step in the second functional, once it is predicted to gain under 4 meV more in the first or 8 meV in the second, and that gain is counted. One that runs out of steps may have up to 50 meV left. The size correction (after Kumagai and Oba) uses a static permittivity of 12.6.", "Only the nearest neighbours are listed, so longer bonds may be left out.", "The remaining notes are on the crystal's structure and ground state.", "The gap in r²SCAN is typically 20 to 30% too narrow, by our tests."], "structure": {"cell": {"a": 5.671}, "sites": [["Ga", "3c", 0, 0.5, 0.5], ["Al", "1a", 0, 0, 0], ["As", "4e", 0.2498, 0.2498, 0.2498]], "relaxed_in": "r²SCAN", "starting_structure": "an ordered model of a disordered alloy, made by putting other elements into a structure from the Materials Project or the Crystallography Open Database and relaxing it with the learned potential PET-OMat"}, "values": {"host_band_gap_eV": 1.66, "stable_charges": [0, -1], "transition_levels": [{"charges": "0/-1", "above_valence_band_eV": 0.04, "below_conduction_band_eV": 1.62, "kind": "shallow acceptor"}], "formation_energy_with_fermi_level_at_valence_band_top_eV": {"0": 1.15, "-1": 1.2}, "formation_energy_with_fermi_level_in_mid_gap_eV": 0.37, "growth_for_these_energies": {"favours_the_defect": "most", "chemical_potentials_from_elements_at_0_K_eV": {"Mg": -1.28, "Al": -1.19}, "in_equilibrium_with": ["solid GaAs from the Materials Project", "solid Mg₃As₂ from the Materials Project", "solid MgAs₄ from the Materials Project"]}}, "ground_state": {"method": "r²SCAN", "program": "our DFT code", "energy_above_hull_meV_per_atom": 3, "magnetic_order": "none"}, "notes_on_the_results": {"notes": ["Aligned by the mean electrostatic potential, HSE06's valence-band top lies 0.18 eV below r²SCAN's, and its conduction-band bottom 0.20 eV above r²SCAN's, whose gap is 1.28 eV with the supercell's settings. Unless it is said below, a deep level stays put while those edges move, so its depth changes by that edge's shift.", "With r²SCAN, VASP also relaxed the states that are stable or nearly so in a larger supercell, of 96 atoms whose images lie 13.9 Å apart, and corrected them likewise. That changed their energies by +0.01 eV at −1. The results include those changes, while the structures and any other state's energy are the first cell's. Counting from the valence-band top, the first cell alone gave (0/−1) shallow, about 0.043 eV from the valence-band top by a hydrogen-like model.", "The level (0/−1) is shallow: no deeper state of its hole was found by a search that began in PBEsol, and a hydrogen-like model with a calculated band mass of 0.5 free-electron masses binds it by roughly 0.043 eV.", "At a charge of −1, it has 4 As at 2.53 Å, where Al had 4 As at 2.45 Å.", "These energies put the crystal 3 meV per atom above its competing phases of other formulas, which is within the functional's error, so it is taken as level with them, which narrows the chemical potentials' range or fixes them.", "With the Fermi level less than 0.46 eV below the conduction-band bottom its energy is below zero, so it would form until it had pushed the Fermi level back."]}, "run_times": {"this_property": ["Our DFT code, r²SCAN single point (8 atoms, 54 k-points): 5 s on 4 vCPUs (AMD EPYC).", "Our DFT code, HSE06 single point with band energies (8 atoms, 5×5×5 k-mesh, bands at 1 k-point): 34 s on 16 vCPUs (AMD EPYC).", "Our DFT code, r²SCAN single point with band energies (8 atoms, 5×5×5 k-mesh, bands at 4 k-points): 5 s on 4 vCPUs (AMD EPYC).", "Our DFT code, r²SCAN DFPT Γ-point phonons, permittivity and Born charges with their ground state (8 atoms, 128 k-points, 432-point k-mesh for the density and further k-points of its own for the field's response): 35 s on 16 vCPUs (AMD EPYC).", "pydefect, finite-size charge corrections, 6 runs: 2 s each on 4 vCPUs (AMD EPYC), summing to 12 s.", "Its runs, timed or not, include those on the perfect crystal, and any on an element, but not those behind its hull of competing phases."]}}